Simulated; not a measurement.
{"formula": "Ba2PtH6", "space_group": "Cmce", "property": "phonon spectrum", "method": {"name": "harmonic phonons by finite displacements in r²SCAN", "program": "The DFT code for the forces and phonopy 4.13 for the interpolation, with our own scripts for the force constants and sums", "known_error": "In our tests of r²SCAN on insulators without moments, the highest optical frequency at Γ, without any longitudinal shift, was typically 1.3% from the measured one (91 crystals) and the entropy at 298 K 1.2% (62), with nine in ten within about 6 and 4%, but one soft polar mode was 30% too low."}, "notes": ["The force constants are from frozen waves at 6 distinct wavevectors, on a superlattice that is at least 11 Å across.", "The LO–TO splitting is from Born charges and ε∞ found by perturbation theory with r²SCAN.", "The sums over the modes are given whether or not the crystal survives to each temperature, and leave out anharmonicity and thermal expansion.", "An instability between the calculated wavevectors could be missed, as could a weak one to a uniform strain.", "The Debye temperature is that of a Debye spectrum with the same mean frequency, and can lie far from the usual one, which rests on the sound waves.", "The dispersion's lines are in the reciprocal axes of the conventional cell, and run from Γ up to the wave that doubles the primitive cell. A point with * is interpolated, which is least sure for the lowest branches, and can make a real mode imaginary. At ζ = 0 the longitudinal modes have their shift for that direction.", "Wavevectors q are in the reciprocal axes of the conventional cell.", "The values leave out spin–orbit coupling.", "The remaining notes are on the crystal's structure and ground state.", "The gap in r²SCAN is typically 20 to 30% too narrow, by our tests."], "structure": {"cell": {"a": 14.505, "b": 5.991, "c": 5.992}, "sites": [["Ba", "8d", 0.3584, 0, 0], ["Pt", "4a", 0, 0, 0], ["H", "8d", 0.114, 0, 0], ["H", "8e", 0.25, 0.2502, 0.25], ["H", "8f", 0, 0.1965, 0.1965]], "relaxed_in": "r²SCAN", "starting_structure": "a calculated one from the Materials Project"}, "values": {"has_imaginary_modes": false, "highest_frequency_cm-1": 2041, "optical_frequencies_at_gamma_cm-1": [50, 52, 58, 76, 76, 77, 77, 79, 79, 90, 90, 94, 112, 115, 125, 402, 404, 436, 436, 462, 542, 712, 712, 716, 716, 759, 760, 769, 816, 816, 822, 822, 834, 834, 848, 848, 856, 869, 877, 877, 886, 892, 904, 1545, 1545, 1688, 1689, 1875, 1888, 2038, 2041], "frequencies_at_zone_boundary_cm-1": {"q = (1, 0, 0)": [43, 43, 45, 45, 52, 54, 57, 58, 77, 84, 89, 89, 90, 90, 94, 112, 115, 124, 402, 404, 434, 434, 462, 542, 712, 713, 717, 717, 759, 759, 768, 815, 815, 822, 822, 834, 834, 848, 848, 869, 878, 878, 881, 892, 904, 1022, 1545, 1545, 1688, 1733, 1875, 1888, 2038, 2040], "q = (0, 0, 1/2)": [46, 46, 51, 51, 63, 63, 66, 66, 82, 82, 85, 85, 90, 90, 98, 98, 115, 115, 413, 413, 432, 432, 502, 502, 712, 712, 766, 766, 771, 771, 791, 791, 821, 821, 836, 836, 849, 849, 867, 867, 869, 869, 883, 883, 885, 885, 1596, 1596, 1686, 1686, 1890, 1890, 2039, 2039], "q = (1, 0, 1/2)": [48, 48, 52, 52, 56, 56, 70, 70, 78, 78, 79, 79, 101, 101, 105, 105, 105, 105, 413, 413, 437, 437, 501, 501, 712, 712, 766, 766, 772, 772, 819, 819, 820, 820, 835, 835, 838, 838, 852, 852, 867, 867, 881, 881, 887, 887, 1595, 1595, 1701, 1701, 1890, 1890, 2038, 2038], "q = (1/2, 1/2, 0)": [48, 48, 51, 51, 59, 59, 71, 71, 77, 77, 80, 80, 99, 99, 100, 100, 111, 111, 413, 413, 435, 435, 502, 502, 712, 712, 766, 766, 772, 772, 801, 801, 822, 822, 835, 835, 848, 848, 858, 858, 868, 868, 881, 881, 886, 886, 1595, 1595, 1694, 1694, 1890, 1890, 2039, 2039], "q = (1/2, 1/2, 1/2)": [49, 49, 57, 57, 61, 61, 65, 65, 67, 67, 70, 70, 86, 86, 114, 114, 128, 128, 410, 410, 444, 444, 498, 498, 769, 769, 771, 771, 777, 777, 788, 788, 824, 824, 834, 834, 837, 837, 849, 849, 849, 849, 879, 879, 883, 883, 1546, 1546, 1689, 1689, 1881, 1881, 2039, 2039]}, "dispersion_cm-1": {"(ζ, 0, 0)": {"ζ = 0": [0, 0, 0, 50, 52, 58, 76, 77, 77, 79, 79, 89, 90, 94, 105, 112, 115, 125, 402, 404, 436, 436, 462, 542, 712, 713, 716, 716, 759, 760, 769, 816, 816, 822, 823, 834, 834, 848, 848, 869, 877, 877, 881, 892, 904, 1022, 1545, 1545, 1689, 1729, 1875, 1888, 2038, 2041], "ζ = 1/2*": [23, 23, 36, 51, 51, 59, 64, 64, 75, 86, 86, 90, 92, 92, 97, 114, 114, 125, 403, 403, 435, 435, 462, 542, 712, 713, 716, 716, 759, 760, 768, 815, 815, 822, 822, 834, 834, 848, 848, 872, 877, 878, 881, 896, 898, 1022, 1545, 1545, 1689, 1731, 1875, 1888, 2038, 2040], "ζ = 1": [43, 43, 45, 45, 52, 54, 57, 58, 77, 84, 89, 89, 90, 90, 94, 112, 115, 124, 402, 404, 434, 434, 462, 542, 712, 713, 717, 717, 759, 759, 768, 815, 815, 822, 822, 834, 834, 848, 848, 869, 878, 878, 881, 892, 904, 1022, 1545, 1545, 1688, 1733, 1875, 1888, 2038, 2040]}, "(0, ζ, 0)": {"ζ = 0": [0, 0, 0, 50, 54, 58, 76, 76, 77, 79, 79, 89, 90, 94, 95, 112, 115, 125, 402, 404, 436, 436, 462, 542, 712, 713, 716, 759, 760, 769, 790, 816, 816, 822, 823, 834, 837, 848, 854, 856, 869, 877, 883, 886, 892, 904, 1545, 1594, 1688, 1689, 1875, 1888, 2038, 2041], "ζ = 1/2*": [46, 49, 49, 54, 56, 63, 67, 70, 77, 79, 83, 85, 90, 98, 101, 105, 106, 114, 413, 413, 432, 437, 501, 502, 712, 712, 766, 766, 772, 772, 793, 817, 821, 821, 835, 835, 843, 848, 852, 863, 868, 868, 881, 883, 884, 887, 1594, 1597, 1690, 1697, 1889, 1891, 2039, 2039], "ζ = 1": [43, 43, 45, 45, 52, 54, 57, 58, 77, 84, 89, 89, 90, 90, 94, 112, 115, 124, 402, 404, 434, 434, 462, 542, 712, 713, 717, 717, 759, 759, 768, 815, 815, 822, 822, 834, 834, 848, 848, 869, 878, 878, 881, 892, 904, 1022, 1545, 1545, 1688, 1733, 1875, 1888, 2038, 2040]}, "(0, 0, ζ)": {"ζ = 0": [0, 0, 0, 52, 53, 58, 76, 77, 77, 79, 79, 89, 90, 93, 96, 112, 115, 125, 402, 404, 436, 436, 462, 542, 712, 713, 716, 759, 760, 769, 790, 816, 816, 822, 823, 834, 837, 848, 854, 856, 869, 877, 883, 886, 892, 904, 1545, 1594, 1688, 1689, 1875, 1888, 2038, 2041], "ζ = 1/4*": [27, 27, 43, 52, 55, 60, 69, 72, 77, 84, 85, 88, 90, 91, 92, 108, 114, 121, 407, 408, 433, 435, 474, 531, 711, 714, 731, 762, 768, 770, 804, 809, 816, 822, 822, 835, 837, 850, 856, 860, 870, 877, 883, 884, 889, 898, 1565, 1600, 1687, 1687, 1881, 1890, 2039, 2040], "ζ = 1/2": [46, 46, 51, 51, 63, 63, 66, 66, 82, 82, 85, 85, 90, 90, 98, 98, 115, 115, 413, 413, 432, 432, 502, 502, 712, 712, 766, 766, 771, 771, 791, 791, 821, 821, 836, 836, 849, 849, 867, 867, 869, 869, 883, 883, 885, 885, 1596, 1596, 1686, 1686, 1890, 1890, 2039, 2039]}}, "density_of_states": {"bin_width_cm-1": 200, "percent_of_modes": [33, 0, 11, 13, 27, 0, 0, 4, 4, 4, 4]}, "mean_frequency_cm-1": 677, "mean_frequency_by_element_cm-1": {"Ba": 87, "Pt": 76, "H": 974}, "debye_temperature_of_the_mean_frequency_K": 1299, "widest_gap_cm-1": 523, "branch_groups": [{"branches": 18, "range_cm-1": [0, 129], "kinetic_energy_percent": {"Ba": 66, "Pt": 33}}, {"branches": 2, "range_cm-1": [402, 414], "kinetic_energy_percent": {"H": 100}}, {"branches": 2, "range_cm-1": [431, 444], "kinetic_energy_percent": {"H": 100}}, {"branches": 2, "range_cm-1": [462, 542], "kinetic_energy_percent": {"H": 100}}, {"branches": 22, "range_cm-1": [711, 1022], "kinetic_energy_percent": {"H": 100}}, {"branches": 2, "range_cm-1": [1545, 1603], "kinetic_energy_percent": {"H": 99}}, {"branches": 2, "range_cm-1": [1686, 1733], "kinetic_energy_percent": {"H": 99}}, {"branches": 2, "range_cm-1": [1875, 1893], "kinetic_energy_percent": {"H": 100}}, {"branches": 2, "range_cm-1": [2036, 2041], "kinetic_energy_percent": {"H": 100}}], "zero_point_energy_meV_per_atom": 125.9, "vibrational_free_energy_meV_per_atom": {"50 K": 125, "100 K": 122, "200 K": 110, "298 K": 93, "600 K": 14, "1000 K": -137}, "vibrational_entropy_J_per_K_mol_atoms": {"50 K": 3.8, "100 K": 8.5, "200 K": 14.5, "298 K": 19.2, "600 K": 30.7, "1000 K": 41.3}, "isochoric_heat_capacity_J_per_K_mol_atoms": {"50 K": 5.6, "100 K": 7.7, "200 K": 10.3, "298 K": 13.3, "600 K": 19.2, "1000 K": 22.2}, "isochoric_specific_heat_at_298_K_J_per_g_K": 0.252, "mean_on_site_force_constant_N_per_m": {"Ba": 76, "Pt": 314, "H": 70}, "rms_displacement_along_one_axis_at_298_K_Å": {"Ba": 0.105, "Pt": 0.115, "H": 0.179}, "rms_displacement_along_one_axis_at_0_K_Å": {"Ba": 0.04, "Pt": 0.039, "H": 0.148}, "rms_displacement_by_axis_at_298_K_Å": {"Ba": {"a": 0.108, "b": 0.104, "c": 0.104}, "Pt": {"a": 0.113, "b": 0.116, "c": 0.116}, "H": {"a": 0.169, "b": 0.184, "c": 0.184}}}, "ground_state": {"method": "r²SCAN", "program": "dft", "energy_above_hull_meV_per_atom": 0, "magnetic_order": "none"}, "notes_on_the_results": {"notes": ["The optical frequencies at Γ are without the shift of the longitudinal modes, which takes none above the highest.", "The zone's boundary is listed only where a wave doubles the cell. The softest mode there has 99% of its kinetic energy on Ba."]}, "run_times": {"this_property": ["r²SCAN single point, 76 runs: from 9 s (18 atoms, 128 k-points) to 25 s (36 atoms, 64 k-points) on 16 vCPUs (AMD EPYC), summing to 23 min.", "r²SCAN DFPT permittivity and Born charges with their ground state (18 atoms, 75 k-points, 6×6×6 k-mesh for the density and further k-points of its own for the field's response): 42 s on 16 vCPUs (AMD EPYC).", "phonopy, phonon spectrum and thermal properties from given force constants (18 atoms): 4 s on 4 vCPUs (AMD EPYC).", "phonopy, phonon density of states from given force constants (18 atoms): 3 s on 4 vCPUs (AMD EPYC).", "phonopy, phonon dispersion from given force constants (18 atoms): 2 s on 4 vCPUs (AMD EPYC).", "Together these used 6.4 vCPU-hours."]}}